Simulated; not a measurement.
{"formula": "Ca2Sb2O7", "space_group": "Imma", "property": "point defect", "of": {"defect": "Si on Sb's site", "site": ["Sb", "4d", 0.25, 0.25, 0.75]}, "method": {"name": "HSE06 supercell at one k-point, with the atoms held where r²SCAN left them after a search in PBEsol, and corrected for its size", "program": "VASP 6.6.1, with our DFT code for the band gap and the permittivities, and pydefect 0.10.1 for the correction", "known_error": "Only two deep acceptors' levels were checked, which were 0.06 and 0.13 eV deeper than measured; it binds localised holes less deeply than our study in r²SCAN, by up to 2 eV in the widest gaps."}, "notes": ["VASP then ran HSE06 on four of the defect's structures and on the perfect cell, with the atoms held. Those are the states that were stable in r²SCAN or might become so, and the hybrid hasn't tested any other charge. The valence-band top is the perfect cell's highest level, moved by r²SCAN's step from its k-point to the true top, and the gap of 3.8 eV is HSE06's by our DFT code. These values leave out spin–orbit coupling, which hardly changes the ground state's gap.", "This Si has no valence electron left to give once the defect's charge is −1, so at +1 the further holes are on the host's atoms. Only the nearest neighbours are listed, so longer bonds may be left out.", "The remaining notes are on the crystal's structure and ground state.", "The gap in r²SCAN is typically 20 to 30% too narrow, by our tests."], "caution": "Some of these results are doubtful; see the notes after them.", "values": {"host_band_gap_eV": 3.78, "stable_charges": [1, 0, -1], "further_charges_may_be_stable": true, "transition_levels": [{"charges": "+1/0", "above_valence_band_eV": 0.49, "below_conduction_band_eV": 3.29}, {"charges": "0/-1", "above_valence_band_eV": 1.02, "below_conduction_band_eV": 2.76}]}, "structure": {"cell": {"a": 7.314, "b": 10.228, "c": 7.479}, "sites": [["Ca", "4a", 0, 0, 0], ["Ca", "4c", 0.25, 0.25, 0.25], ["Sb", "4b", 0, 0, 0.5], ["Sb", "4d", 0.25, 0.25, 0.75], ["O", "4e", 0, 0.25, 0.8472], ["O", "8h", 0, 0.0938, 0.2713], ["O", "16j", 0.2086, 0.1182, 0.5634]], "relaxed_in": "r²SCAN", "starting_structure": "a calculated one from the Materials Project"}, "ground_state": {"method": "r²SCAN", "program": "our DFT code", "energy_above_hull_meV_per_atom": 0, "magnetic_order": "none"}, "notes_on_the_results": {"notes": ["Charges from +3 to −1 were calculated, in a supercell of 88 atoms whose images lie 10.5 Å apart. There, at one mean-value k-point, away from Γ, VASP relaxed 16 defect structures with PBEsol, and then, with r²SCAN, the best at each charge that the defect held. A relaxation stops, often at its first step in the second functional, once it is predicted to gain under 4 meV more in the first or 8 meV in the second, and that gain is counted. One that runs out of steps may have up to 50 meV left. The size correction (after Kumagai and Oba) uses a static permittivity of 12 to 21 by axis. Of two sites it is on the one that is lowest at a charge of −1, by 1.02 eV in PBEsol. Its other charges were started only there, and on another site its levels may differ.", "As the Fermi level rises through the gap, the defect's charge goes from +1 to 0, then −1. (+1/0) lies 0.49 eV above the valence-band top and 3.29 eV below the conduction-band bottom. (0/−1) lies 1.02 eV above the valence-band top and 2.76 eV below the conduction-band bottom.", "Counting from the valence-band top, the study from r²SCAN's energies, in the same gap, has (0/−1) at 1.41 eV. That study's energy at a charge of 0 isn't plain r²SCAN's, whose self-interaction tends to spread a carrier. The trapped hole's energy is taken from its orbital, as calculated in the same structure without that carrier.", "At a charge of −1, it has 6 O at 1.82 Å, where Sb had 6 O at 1.97 Å. At a charge of 0, with one unpaired electron and 84% of the atoms' spin on two O, it has 6 O at 1.76 to 1.83 Å, where Sb had 6 O at 1.97 Å. At a charge of +1, it has 6 O at 1.71 to 1.90 Å, where Sb had 6 O at 1.97 Å, and one O atom has moved 1.2 Å off its site, and two O have formed a bond of 1.53 Å.", "At a charge of +1, HSE06 leaves a force of 1.2 eV/Å, net of any in the perfect cell, on an atom, so that state might gain up to some tenths of an eV by relaxing. With self-interaction taken out, the study in r²SCAN traps a hole 1.41 eV from the valence-band top, at a charge of 0. Methods can differ by half an eV or more on such a carrier, even on one structure.", "No starting structure put a second hole into the first one's distortion, so a state with two may lie lower than any here, which would deepen its level or add one.", "In the study in r²SCAN, the last hole at a charge of +1 is bound hardly more deeply, if at all, than one that traps itself in the perfect crystal, which gains 0.66 eV with its self-interaction avoided. So it may belong or pass to the host, and that charge may not be stable. HSE06 often makes so wide a gap too narrow, by a few tenths of an eV or, in the widest, by over 2 eV, so levels may lie further from one edge or both than is given, and one just inside the true gap may be missed.", "The remaining notes are on the crystal's structure and ground state.", "Only estimates put some other structures of this formula higher, so one may still be lower. They rest partly on a stored DFT result in our DFT code's r²SCAN+rVV10, shifted by a fit to the scale of our DFT code's r²SCAN, and partly on structures that a learned potential relaxed, and DFT didn't."]}, "run_times": {"this_property": ["Our DFT code, r²SCAN single point (22 atoms, 45 k-points): 6 s on 4 vCPUs (Intel Xeon 6975P-C).", "Our DFT code, HSE06 single point with band energies (22 atoms, 45 k-points, bands at 2 k-points): 1.9 min on 16 vCPUs (AMD EPYC).", "Our DFT code, r²SCAN single point with band energies (22 atoms, 4×4×4 k-mesh, bands at 4 k-points): 14 s on 4 vCPUs (Intel Xeon 6975P-C).", "Our DFT code, r²SCAN DFPT Γ-point phonons, permittivity and Born charges with their ground state (22 atoms, 45 k-points, further k-points of its own for the field's response): 55 s on 16 vCPUs (AMD EPYC).", "pydefect, finite-size charge corrections, 26 runs: 2 to 5 s each on 4 vCPUs (AMD EPYC), summing to 71 s.", "Its runs, timed or not, include those on the perfect crystal, and the semilocal search for the defect's structures."]}}